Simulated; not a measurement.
{"material": "amorphous SiO₂/largely crystalline HfO₂ with an oxide layer of 50% Ce and 50% Sr", "family": "dipole layers between amorphous silica and largely crystalline hafnia", "design": {"dopant": "Sr", "codopant": "Ce", "share": 50}, "added_cations_1e14_per_cm2": {"Ce": 3.63, "Sr": 3.63}, "method": "Learned potentials made this structure. NEP89 quenched the two films, and PET-MAD relaxed them, and then, with every mass set to 25 u, melted the middle of the stack at 5000 K, held it at 3200 K for 4.5 ps, cooled it to 1400 K in 9 ps and then to 100 K, and relaxed it. r²SCAN at 500 eV (PAW, Γ point, dipole correction) then relaxed it for up to 12 steps, towards 0.12 eV/Å. Atoms tagged 0 stayed where the potentials put them, and those tagged 2 moved as one body. The undoped stacks' and crystalline oxides' values were calculated beforehand in the DFT code, with the same PAW files. A threshold shift is the vacuum step of a blank, which is the same stack with a layer of HfO₂, less this stack's.", "check_against_measurements": "This method missed its check: for six elements, differences between mean shifts were 0.32 V off, where 0.25 was allowed and predicting no change gives 0.44. That supports a large change's direction, and not its size. The other quantities are unchecked. No measured shift was compared for Ce. Measured with Sr alone, in other stacks: the most negative of five caps of unknown dose (Kirsch et al., Applied Physics Letters, 2008), whose shifts were 0.25 to 0.6 V in size (Sivasubramani et al., VLSI Symposium 2007).", "limits": "There is no silicon channel, gate metal or fixed charge, and the layer was put at the interface by hand. The potentials have no explicit long-range electrostatics. PET-MAD's energies favour large dipoles more than r²SCAN's do, so it probably exaggerates differences between layers. The slab's free faces can set its gap. The melt's height is fixed by an assumed volume for each oxide, which the added thickness mostly repeats.", "note": "This is one small glass. Its step scatters from glass to glass by 0.6 to 1.2 V, depending on the layer, so only the mean of many is a prediction. A state's shares are as the DFT code divides it among the atoms, and another division would give other shares.", "zero_of_the_shifts": "The blank only adds HfO₂ to HfO₂, which should shift nothing, yet its vacuum step lies 0.26 ± 0.05 V from that of the stack with no layer, for an unknown cause. So the zero of these shifts is unsure by about that much, and those from the blank were mostly more negative than the measured ones.", "threshold_shift_of_all_cells_V": {"mean": -0.709, "standard_error": 0.071, "cells": 123, "mean_from_the_stack_with_no_layer": -0.44}, "r2SCAN": {"vacuum_step_hafnia_less_silica_eV": -0.445, "slab_gap_eV": 1.087, "highest_filled_state_shares": {"O": 0.95, "Si": 0.0, "Hf": 0.05, "Ce": 0.0, "Sr": 0.0}, "lowest_empty_state_shares": {"O": 0.03, "Si": 0.0, "Hf": 0.0, "Ce": 0.97, "Sr": 0.0}, "threshold_shift_V": -0.582, "largest_force_left_eV_per_angstrom": 0.111, "dopants": {"Ce": {"effective_coordination_number": 5.39, "oxygen_bond_angstrom": 2.243, "share_of_its_oxygens_on_Si": 0.48, "share_of_its_oxygens_on_Hf": 0.67}, "Sr": {"effective_coordination_number": 4.68, "oxygen_bond_angstrom": 2.535, "share_of_its_oxygens_on_Si": 0.32, "share_of_its_oxygens_on_Hf": 0.74}}, "Si_O_Si_bridges": 40, "oxygens_on_one_Si": 16, "O_O_bonds": 0}, "structure_from_the_learned_potentials": {"cell_angstrom": [10.5, 10.5, 29.0], "elements": "O Si O Si O O O O O O Si O Si O O O O Si O Si O O O Si O O Si O O O O Si Si Si O O Si O Si O O O O O O O Si Si Si O Si O Si Si O Si O O O O Si O Si Si O O O O O O Si O O Hf O O O O O O O Hf O O Hf O O Hf Hf Hf Hf O O O O O Hf O O O O O Hf O Hf Hf Hf O Hf O Hf Hf O O O Hf O Hf Hf O O O O Hf O O O O O O Hf O O Hf O O Hf O O Hf Hf O O O O O Ce Sr O Ce Sr O Ce Ce O O O O O Sr Sr O O O", "tags": "10001100010110110101101110011001111100011100111000100111100001000000010011211212221112221112221121211221212112211211211221221222211222112112221111111111111111111111", "positions_angstrom": [[8.097, 6.78, 10.479], [8.499, 0.38, 6.33], [6.005, 5.307, 7.922], [9.253, 5.872, 6.865], [5.192, 2.18, 11.687], [6.804, 3.319, 9.862], [2.183, 1.842, 8.111], [8.112, 10.235, 7.773], [0.698, 2.908, 6.19], [6.834, 8.685, 8.979], [9.8, 2.844, 7.037], [3.554, 10.1, 13.832], [0.994, 2.012, 9.213], [5.594, 0.103, 7.303], [4.275, 6.975, 10.596], [1.979, 0.842, 15.37], [1.512, 9.627, 7.779], [3.223, 10.323, 15.422], [10.091, 1.973, 8.374], [8.245, 7.867, 9.243], [4.475, 4.444, 9.788], [7.318, 10.379, 5.318], [6.396, 0.77, 9.741], [3.81, 5.451, 10.871], [4.129, 5.272, 12.49], [7.854, 5.862, 6.032], [1.434, 7.113, 6.016], [2.187, 5.475, 10.81], [2.705, 8.735, 9.711], [1.994, 0.681, 5.75], [9.397, 4.352, 7.403], [4.838, 9.338, 13.191], [1.074, 4.348, 11.224], [9.144, 6.31, 11.62], [6.266, 3.111, 14.474], [4.615, 9.389, 11.566], [5.011, 2.874, 6.115], [5.503, 6.865, 5.815], [4.252, 7.87, 5.822], [4.789, 7.732, 13.525], [8.307, 8.341, 14.251], [1.061, 0.894, 10.35], [9.069, 6.907, 8.128], [4.816, 9.271, 5.106], [6.164, 10.102, 13.672], [9.32, 8.958, 9.822], [3.939, 6.356, 13.796], [2.5, 8.381, 8.171], [2.096, 2.129, 6.506], [8.59, 2.023, 6.307], [3.518, 8.312, 11.079], [5.71, 4.23, 5.534], [5.738, 3.947, 8.798], [8.533, 6.761, 14.343], [2.388, 6.704, 14.089], [6.522, 1.985, 10.863], [8.247, 5.919, 12.942], [1.685, 7.072, 7.635], [0.053, 6.23, 5.897], [9.991, 10.393, 6.024], [1.025, 9.971, 6.249], [1.079, 3.448, 9.895], [6.66, 10.376, 8.485], [6.28, 5.552, 6.321], [3.852, 8.416, 7.289], [5.303, 1.534, 5.233], [3.381, 3.003, 6.081], [5.571, 2.79, 7.659], [1.128, 8.597, 5.421], [10.183, 7.484, 12.057], [5.718, 0.02, 5.68], [2.946, 6.941, 5.33], [2.535, 0.004, 18.123], [0.834, 7.947, 13.85], [6.341, 9.092, 22.074], [0.097, 2.718, 15.918], [9.571, 4.981, 18.248], [6.338, 3.845, 22.075], [0.81, 2.17, 19.585], [8.091, 3.519, 23.886], [8.091, 8.77, 23.887], [4.589, 4.96, 22.368], [1.05, 10.178, 20.285], [10.215, 0.075, 17.668], [9.922, 0.774, 19.691], [9.84, 9.093, 22.07], [1.097, 1.077, 23.833], [8.089, 10.208, 22.36], [0.001, 0.82, 15.786], [2.567, 1.094, 19.767], [6.214, 4.662, 15.801], [9.843, 1.119, 21.879], [4.591, 1.077, 23.833], [2.837, 3.846, 22.076], [4.963, 3.258, 16.66], [0.44, 9.014, 15.572], [4.591, 10.207, 22.361], [4.632, 0.2, 20.057], [1.088, 3.517, 23.893], [10.395, 7.742, 18.285], [6.57, 0.21, 17.861], [6.34, 6.369, 21.884], [2.839, 7.623, 23.465], [7.968, 5.139, 20.253], [2.839, 2.37, 23.46], [4.577, 3.974, 18.484], [9.84, 2.373, 23.461], [4.625, 5.515, 14.965], [1.261, 8.978, 17.496], [1.086, 8.77, 23.887], [1.09, 4.958, 22.368], [9.724, 6.4, 19.65], [3.221, 2.669, 18.866], [2.842, 1.123, 21.873], [8.131, 10.332, 20.272], [2.98, 6.433, 19.754], [4.586, 3.517, 23.889], [6.325, 6.659, 19.616], [6.575, 1.026, 19.707], [9.843, 3.842, 22.074], [8.083, 1.08, 23.831], [1.117, 5.577, 20.164], [1.096, 6.33, 23.837], [1.089, 10.209, 22.36], [8.061, 7.588, 19.523], [2.844, 6.373, 21.881], [2.838, 9.098, 22.078], [9.84, 6.369, 21.883], [8.092, 6.329, 23.839], [3.122, 5.318, 18.107], [7.92, 3.89, 18.574], [6.338, 1.12, 21.875], [4.591, 8.767, 23.887], [6.341, 7.621, 23.465], [7.81, 1.48, 11.781], [8.485, 2.111, 19.213], [9.84, 7.625, 23.463], [4.651, 5.182, 20.235], [6.01, 7.848, 17.805], [6.338, 2.372, 23.458], [8.092, 4.959, 22.366], [4.59, 6.326, 23.843], [2.566, 7.962, 18.593], [6.117, 2.908, 19.336], [4.67, 7.76, 19.97], [8.63, 0.744, 14.955], [4.516, 9.184, 18.155], [3.81, 2.828, 13.368], [6.33, 5.228, 17.999], [8.264, 10.251, 13.047], [1.17, 3.843, 17.888], [2.987, 8.904, 16.179], [6.454, 1.543, 15.907], [0.552, 9.445, 10.866], [4.574, 0.421, 16.08], [7.686, 6.039, 15.488], [1.402, 3.617, 12.605], [7.642, 3.271, 16.66], [10.054, 4.989, 11.336], [9.916, 3.97, 14.023], [8.233, 8.629, 17.294], [10.14, 6.457, 14.574], [0.013, 9.879, 12.966], [2.229, 8.349, 12.072]]}, "structure_after_r2SCAN": {"cell_angstrom": [10.5, 10.5, 29.0], "elements": "O Si O Si O O O O O O Si O Si O O O O Si O Si O O O Si O O Si O O O O Si Si Si O O Si O Si O O O O O O O Si Si Si O Si O Si Si O Si O O O O Si O Si Si O O O O O O Si O O Hf O O O O O O O Hf O O Hf O O Hf Hf Hf Hf O O O O O Hf O O O O O Hf O Hf Hf Hf O Hf O Hf Hf O O O Hf O Hf Hf O O O O Hf O O O O O O Hf O O Hf O O Hf O O Hf Hf O O O O O Ce Sr O Ce Sr O Ce Ce O O O O O Sr Sr O O O", "tags": "10001100010110110101101110011001111100011100111000100111100001000000010011211212221112221112221121211221212112211211211221221222211222112112221111111111111111111111", "positions_angstrom": [[8.102, 6.754, 10.458], [8.499, 0.38, 6.33], [6.005, 5.307, 7.922], [9.253, 5.872, 6.865], [5.262, 2.143, 11.708], [6.818, 3.339, 9.859], [2.183, 1.842, 8.111], [8.112, 10.235, 7.773], [0.698, 2.908, 6.19], [6.822, 8.683, 8.976], [9.8, 2.844, 7.037], [3.736, 10.037, 13.702], [0.992, 1.959, 9.214], [5.594, 0.103, 7.303], [4.262, 6.878, 10.502], [2.186, 0.743, 15.257], [1.512, 9.627, 7.779], [3.427, 10.219, 15.301], [10.091, 1.973, 8.374], [8.23, 7.858, 9.244], [4.438, 4.371, 9.748], [7.318, 10.379, 5.318], [6.429, 0.782, 9.734], [3.795, 5.369, 10.848], [4.203, 5.203, 12.44], [7.854, 5.862, 6.032], [1.434, 7.113, 6.016], [2.174, 5.393, 10.86], [2.759, 8.733, 9.692], [1.994, 0.681, 5.75], [9.397, 4.352, 7.403], [4.991, 9.243, 13.07], [1.053, 4.27, 11.286], [9.169, 6.246, 11.567], [6.503, 3.067, 14.344], [4.74, 9.279, 11.452], [5.011, 2.874, 6.115], [5.503, 6.865, 5.815], [4.252, 7.87, 5.822], [4.927, 7.647, 13.433], [8.502, 8.32, 14.21], [1.036, 0.774, 10.286], [9.069, 6.907, 8.128], [4.816, 9.271, 5.106], [6.338, 9.987, 13.525], [9.274, 8.961, 9.86], [4.072, 6.281, 13.747], [2.5, 8.381, 8.171], [2.096, 2.129, 6.506], [8.59, 2.023, 6.307], [3.593, 8.239, 11.02], [5.71, 4.23, 5.534], [5.738, 3.947, 8.798], [8.663, 6.728, 14.284], [2.527, 6.619, 14.058], [6.578, 1.994, 10.858], [8.272, 5.918, 12.898], [1.685, 7.072, 7.635], [0.053, 6.23, 5.897], [9.991, 10.393, 6.024], [1.025, 9.971, 6.249], [1.118, 3.338, 9.981], [6.66, 10.376, 8.485], [6.28, 5.552, 6.321], [3.852, 8.416, 7.289], [5.303, 1.534, 5.233], [3.381, 3.003, 6.081], [5.571, 2.79, 7.659], [1.128, 8.597, 5.421], [10.264, 7.397, 11.957], [5.718, 0.02, 5.68], [2.946, 6.941, 5.33], [2.825, -0.194, 17.979], [0.961, 7.821, 13.783], [6.625, 8.854, 21.919], [0.307, 2.557, 15.904], [9.84, 4.816, 18.077], [6.623, 3.608, 21.92], [1.12, 1.982, 19.512], [8.376, 3.281, 23.731], [8.375, 8.533, 23.732], [4.873, 4.722, 22.214], [1.327, 9.957, 20.107], [10.479, -0.084, 17.55], [10.208, 0.613, 19.573], [10.124, 8.856, 21.915], [1.382, 0.839, 23.679], [8.374, 9.97, 22.206], [0.214, 0.675, 15.678], [2.859, 0.878, 19.633], [6.412, 4.583, 15.694], [10.127, 0.881, 21.724], [4.876, 0.839, 23.678], [3.121, 3.609, 21.921], [5.198, 3.111, 16.502], [0.633, 8.9, 15.469], [4.876, 9.969, 22.206], [4.925, -0.028, 19.885], [1.372, 3.279, 23.739], [10.654, 7.578, 18.187], [6.822, 0.03, 17.676], [6.624, 6.132, 21.729], [3.124, 7.385, 23.31], [8.255, 4.906, 20.094], [3.124, 2.132, 23.306], [4.841, 3.765, 18.377], [10.125, 2.135, 23.307], [4.789, 5.434, 14.895], [1.513, 8.813, 17.395], [1.37, 8.532, 23.733], [1.374, 4.72, 22.213], [10.0, 6.194, 19.515], [3.51, 2.433, 18.692], [3.127, 0.886, 21.718], [8.416, 10.132, 20.101], [3.252, 6.242, 19.602], [4.87, 3.279, 23.734], [6.588, 6.453, 19.495], [6.855, 0.813, 19.548], [10.127, 3.604, 21.92], [8.367, 0.842, 23.676], [1.393, 5.369, 19.996], [1.38, 6.092, 23.682], [1.373, 9.972, 22.205], [8.325, 7.372, 19.44], [3.129, 6.135, 21.726], [3.123, 8.86, 21.924], [10.124, 6.131, 21.729], [8.376, 6.091, 23.684], [3.411, 5.116, 17.972], [8.204, 3.707, 18.408], [6.622, 0.882, 21.72], [4.876, 8.529, 23.732], [6.625, 7.383, 23.311], [7.906, 1.496, 11.725], [8.774, 1.906, 18.981], [10.125, 7.388, 23.308], [4.924, 4.965, 20.093], [6.297, 7.651, 17.687], [6.622, 2.134, 23.304], [8.376, 4.721, 22.211], [4.874, 6.089, 23.688], [2.848, 7.746, 18.4], [6.41, 2.684, 19.141], [4.93, 7.55, 19.825], [8.854, 0.744, 14.774], [4.778, 8.976, 17.98], [3.924, 2.812, 13.424], [6.578, 5.03, 17.867], [8.4, 10.222, 12.927], [1.449, 3.662, 17.809], [3.204, 8.775, 16.006], [6.652, 1.461, 15.819], [0.614, 9.312, 10.799], [4.784, 0.325, 15.935], [7.847, 6.017, 15.456], [1.33, 3.578, 12.695], [7.921, 3.207, 16.447], [10.031, 4.91, 11.261], [9.779, 3.766, 14.142], [8.494, 8.5, 17.274], [10.258, 6.344, 14.463], [0.134, 9.796, 12.863], [2.326, 8.264, 12.032]]}, "run_times": ["melt and quench of 2 cells with the learned potential PET-MAD, 64 runs (164 atoms): 2,319 to 6,924 s each on 4 vCPUs (AMD EPYC, Intel Xeon).", "r²SCAN relaxation, 128 runs (164 atoms): 512 to 8,379 s each on 16 vCPUs (AMD EPYC, Intel Xeon).", "HSE06 single point, 4 runs (164 atoms): 915 to 1,430 s each on 16 vCPUs (Intel Xeon)."]}